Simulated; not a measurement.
{"material": "amorphous Hf₅₀La₃₄Al₁₆ oxynitride with 21% N", "family": "amorphous high-κ oxides", "design": {"base": "Hf", "second": "Al", "second_percent": 16, "third": "La", "third_percent": 34, "fourth": null, "fourth_percent": 0, "nitrogen": 21}, "nominal_atomic_percent": {"Al": 6.19, "Hf": 19.35, "La": 13.16, "N": 12.87, "O": 48.42}, "method": "One cell of this glass, which learned potentials quenched from the melt and DFT then relaxed. One cell's values scatter about the glass's. Springs kept the hot anions from pairing. So fast a quench leaves more disorder than a real glass has, and the composition may really crystallise or unmix. VASP then calculated the cells in r²SCAN+rVV10 at one k-point, without spin. A learned potential proposes how the ions follow a strain or a field, and directions in which it slides are pinned. That can leave one cell's modulus a fifth too high. The moduli are Voigt's averages, an upper bound. Neighbours are counted within 1.32 times the cation's usual distance to its three nearest anions, and their means are over the cations. The mean bond length averages each kind of bond's median. The formation energy is from the elements' crystals and molecules, with no correction. The electrons' responses are plain r²SCAN's. The spectrum is of independent electrons on a finer mesh, with the empty bands raised by HSE06's shift. Tauc's line is fitted where α is 30,000 to 200,000 per cm, and no gap is given where it ends well below the cells' lowest transitions. The index is at 633 nm, from ε∞ in a finite field, with that spectrum's dispersion.", "check_against_measurements": {"summary": "Against measurements on dense films and bulk glasses of oxides and oxynitrides, this method's mean error, and its root-mean-square error in a change, were: density 1% low and 5% (45 cases); Young's modulus 18% low and 21% (29 cases); index 1% high and 3% (34 cases); dielectric constant κ 3% low and 37% (76 cases); Tauc gap 13% low and 23% (31 cases, and 1 with no value). Over amorphous materials of all sorts, they were 1% high and 2% for 50 bond lengths, and 1% high and 13% for 53 coordination numbers. No formation energy or thermal conductivity was compared.", "properties": {"density": {"bar": "met", "least_change_taken_as_resolved": "12%"}, "Young's modulus": {"bar": "missed, with an error in a change of 21% (23% among films), against a bar of 11% and 64% for predicting no change", "least_change_taken_as_resolved": "26%"}, "refractive index": {"bar": "missed, with an error in a change of 4.1% among films, against a bar of 3.5% and 19% for predicting no change", "least_change_taken_as_resolved": "7%"}, "dielectric constant κ": {"bar": "missed, with an error in a change of 37% (45% among films), against a bar of 15% and 90% for predicting no change", "least_change_taken_as_resolved": "57%"}, "Tauc gap": {"bar": "missed, with an error in a change of 23%, against a bar of 9% and 39% for predicting no change", "least_change_taken_as_resolved": "26%"}, "mean bond length": {"bar": "missed, with an error in a change of 2.7% among films, against a bar of 2% and 22% for predicting no change", "least_change_taken_as_resolved": "4%"}, "mean coordination number": {"bar": "missed, with an error in a change of 13% (15% among films), against a bar of 10% and 69% for predicting no change", "least_change_taken_as_resolved": "17%"}}}, "known_limit": "In the comparison with measurements, five of nine films with much La or Zr had a calculated κ of 1.6 to 1.8 times the measured one, though two of LaLuO₃ had a third too little. So a rise in κ that comes from adding either may not be real.", "atoms_in_the_cell": {"Al": 6, "Hf": 19, "La": 13, "N": 13, "O": 47}, "density_g_per_cm3": 7.464, "youngs_modulus_gpa": 112.767, "mean_coordination": 5.895, "mean_bond_length_angstrom": 2.23, "formation_energy_ev_per_atom": -3.184, "static_dielectric_constant": 23.844, "refractive_index": 2.166, "tauc_gap_ev": 3.881, "bulk_modulus_gpa": 112.843, "shear_modulus_gpa": 42.284, "electronic_dielectric_constant": 4.493, "hse06_gap_between_levels_at_gamma_ev": 3.889, "failures": [], "structure_from_the_learned_potential": {"cubic_cell_side_angstrom": 11.198, "positions_angstrom": {"Al": [[6.026, 3.216, 3.218], [1.811, 7.62, 8.009], [4.077, 8.771, 5.467], [5.714, 0.102, 3.697], [3.063, 5.123, 7.651], [5.898, 4.881, 5.857]], "Hf": [[3.424, 2.856, 4.629], [9.151, 7.775, 9.079], [0.013, 9.47, 1.479], [2.269, 2.504, 10.126], [7.144, 1.987, 10.78], [2.622, 5.956, 4.81], [5.868, 6.307, 3.187], [4.394, 1.517, 0.997], [5.497, 4.714, 0.365], [0.592, 8.826, 4.472], [2.914, 7.397, 10.79], [0.297, 6.104, 2.658], [6.307, 10.044, 7.493], [2.69, 4.344, 1.639], [3.883, 10.611, 9.686], [0.575, 9.522, 9.697], [9.603, 10.542, 6.849], [8.687, 1.07, 2.268], [9.013, 4.109, 2.264]], "La": [[10.236, 1.224, 9.864], [5.831, 7.039, 8.624], [6.486, 9.654, 0.328], [9.213, 6.697, 5.507], [8.62, 7.124, 1.11], [8.498, 4.324, 8.381], [0.052, 3.493, 5.175], [7.985, 1.961, 5.531], [2.067, 0.312, 6.696], [4.998, 2.44, 8.138], [0.295, 5.154, 10.482], [1.014, 1.286, 2.394], [3.533, 9.227, 2.429]], "N": [[2.542, 9.011, 9.021], [11.056, 10.81, 8.284], [1.815, 4.528, 3.491], [1.417, 10.023, 2.893], [0.87, 6.844, 4.632], [10.186, 9.089, 5.64], [1.838, 6.112, 0.946], [10.528, 7.956, 2.642], [4.978, 4.387, 4.322], [7.163, 5.22, 1.961], [10.173, 5.39, 1.226], [3.884, 3.418, 0.065], [5.452, 0.844, 10.463]], "O": [[4.045, 7.417, 4.235], [2.434, 4.327, 6.08], [2.721, 6.761, 6.78], [7.738, 2.904, 3.461], [4.41, 5.513, 1.945], [8.113, 1.906, 9.039], [2.361, 9.31, 5.687], [1.64, 1.731, 4.736], [4.749, 10.098, 4.504], [9.801, 4.628, 6.573], [10.047, 1.224, 6.067], [2.678, 0.94, 8.873], [2.81, 0.69, 0.141], [9.966, 5.095, 3.847], [1.255, 3.146, 0.673], [8.024, 6.649, 7.695], [1.502, 8.685, 0.308], [0.059, 7.801, 8.45], [4.849, 5.247, 7.276], [10.194, 2.418, 3.065], [8.269, 9.425, 8.129], [9.453, 5.897, 9.792], [6.394, 7.999, 2.209], [3.787, 1.924, 6.317], [0.403, 2.983, 9.362], [7.502, 7.733, 10.311], [7.98, 0.295, 0.489], [7.461, 0.18, 3.546], [6.057, 2.738, 1.45], [10.07, 8.683, 10.748], [4.736, 11.194, 7.802], [4.114, 9.096, 0.154], [6.804, 3.618, 6.734], [8.809, 2.658, 0.765], [3.082, 3.667, 8.67], [5.655, 9.394, 9.316], [6.874, 6.153, 5.018], [2.272, 6.233, 9.138], [6.592, 3.92, 10.034], [0.248, 10.992, 11.119], [4.749, 6.343, 10.566], [5.077, 11.039, 2.042], [3.272, 2.337, 2.581], [5.351, 8.511, 6.677], [10.155, 11.044, 2.255], [7.532, 11.176, 6.422], [5.344, 1.783, 4.111]]}}, "structure_relaxed_by_dft": {"cubic_cell_side_angstrom": 11.187, "positions_angstrom": {"Al": [[6.044, 3.271, 3.187], [1.817, 7.591, 8.019], [4.08, 8.78, 5.45], [5.723, 0.131, 3.703], [3.057, 5.106, 7.641], [5.879, 4.881, 5.854]], "Hf": [[3.443, 2.843, 4.607], [9.153, 7.768, 9.06], [0.008, 9.46, 1.485], [2.251, 2.497, 10.11], [7.135, 1.997, 10.8], [2.654, 5.941, 4.807], [5.848, 6.308, 3.186], [4.393, 1.52, 1.008], [5.483, 4.726, 0.348], [0.571, 8.829, 4.488], [2.927, 7.388, 10.77], [0.306, 6.116, 2.653], [6.274, 10.052, 7.468], [2.683, 4.332, 1.63], [3.879, 10.596, 9.687], [0.577, 9.506, 9.703], [9.559, 10.522, 6.842], [8.682, 1.075, 2.301], [9.036, 4.101, 2.258]], "La": [[10.222, 1.218, 9.879], [5.857, 7.049, 8.598], [6.476, 9.653, 0.313], [9.191, 6.662, 5.476], [8.599, 7.132, 1.113], [8.48, 4.304, 8.402], [0.089, 3.469, 5.164], [8.061, 2.04, 5.548], [2.094, 0.317, 6.683], [4.999, 2.428, 8.138], [0.291, 5.16, 10.46], [1.021, 1.264, 2.383], [3.527, 9.231, 2.423]], "N": [[2.546, 8.977, 9.023], [10.989, 10.772, 8.304], [1.816, 4.525, 3.493], [1.423, 10.024, 2.891], [0.912, 6.87, 4.61], [10.147, 9.013, 5.679], [1.833, 6.111, 0.939], [10.489, 7.963, 2.674], [4.958, 4.418, 4.309], [7.149, 5.187, 1.988], [10.163, 5.414, 1.218], [3.874, 3.424, 0.043], [5.452, 0.837, 10.443]], "O": [[4.049, 7.433, 4.213], [2.449, 4.297, 6.069], [2.684, 6.732, 6.768], [7.739, 2.898, 3.443], [4.402, 5.515, 1.933], [8.119, 1.921, 9.062], [2.365, 9.314, 5.676], [1.673, 1.708, 4.714], [4.759, 10.129, 4.535], [9.645, 4.429, 6.481], [10.101, 1.169, 6.035], [2.639, 0.92, 8.877], [2.816, 0.691, 0.158], [10.0, 5.08, 3.834], [1.243, 3.151, 0.658], [8.056, 6.62, 7.674], [1.502, 8.669, 0.321], [0.073, 7.745, 8.487], [4.837, 5.261, 7.273], [10.192, 2.417, 3.088], [8.215, 9.378, 8.088], [9.433, 5.894, 9.795], [6.372, 7.986, 2.184], [3.82, 1.915, 6.297], [0.373, 3.0, 9.349], [7.507, 7.73, 10.29], [7.945, 0.307, 0.53], [7.47, 0.184, 3.59], [6.049, 2.761, 1.417], [10.053, 8.685, 10.747], [4.665, 11.16, 7.787], [4.116, 9.084, 0.153], [6.752, 3.595, 6.733], [8.826, 2.645, 0.769], [3.054, 3.649, 8.645], [5.647, 9.392, 9.29], [6.865, 6.146, 5.014], [2.284, 6.201, 9.135], [6.577, 3.925, 10.013], [0.274, 10.987, 11.119], [4.755, 6.35, 10.527], [5.087, 11.033, 2.049], [3.257, 2.351, 2.558], [5.333, 8.497, 6.664], [10.157, 11.043, 2.24], [7.513, 0.086, 6.501], [5.333, 1.823, 4.042]]}}, "run_times": ["melt and quench on the learned potential PET-MAD-S 1.6, 6 runs (98 to 103 atoms): 4,835 to 5,690 s each on 4 vCPUs (Intel Xeon).", "r²SCAN+rVV10 relaxation in VASP, 6 runs (98 to 103 atoms): 346 to 2,020 s each on 16 vCPUs (AMD EPYC, Intel Xeon).", "r²SCAN response to a field in VASP, 4 runs (98 to 103 atoms): 1,861 to 6,482 s each on 16 vCPUs (AMD EPYC).", "r²SCAN+rVV10 force constants in VASP, 4 runs (98 to 103 atoms): 785 to 1,415 s each on 16 vCPUs (AMD EPYC, Intel Xeon).", "r²SCAN+rVV10 elastic constants in VASP, 6 runs (98 to 103 atoms): 1,765 to 3,011 s each on 16 vCPUs (AMD EPYC, Intel Xeon).", "HSE06 levels in VASP, 4 runs (98 to 103 atoms): 319 to 1,129 s each on 16 vCPUs (AMD EPYC, Intel Xeon).", "r²SCAN optical spectrum in VASP, 4 runs (98 to 103 atoms): 678 to 1,276 s each on 16 vCPUs (AMD EPYC, Intel Xeon)."]}